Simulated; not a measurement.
{"material": "amorphous SiO₂/largely crystalline HfO₂ with an oxide layer of 75% Mg and 25% La", "family": "dipole layers between amorphous silica and largely crystalline hafnia", "design": {"dopant": "La", "codopant": "Mg", "share": 75}, "added_cations_1e14_per_cm2": {"La": 1.81, "Mg": 5.44}, "method": "Learned potentials made this structure. NEP89 quenched the two films, and PET-MAD relaxed them, and then, with every mass set to 25 u, melted the middle of the stack at 5000 K, held it at 3200 K for 4.5 ps, cooled it to 1400 K in 9 ps and then to 100 K, and relaxed it. r²SCAN at 500 eV (PAW, Γ point, dipole correction) then relaxed it for up to 12 steps, towards 0.12 eV/Å. Atoms tagged 0 stayed where the potentials put them, and those tagged 2 moved as one body. The undoped stacks' and crystalline oxides' values were calculated beforehand in the DFT code, with the same PAW files. A threshold shift is the vacuum step of a blank, which is the same stack with a layer of HfO₂, less this stack's.", "check_against_measurements": "This method missed its check: for six elements, differences between mean shifts were 0.32 V off, where 0.25 was allowed and predicting no change gives 0.44. That supports a large change's direction, and not its size. The other quantities are unchecked.", "limits": "There is no silicon channel, gate metal or fixed charge, and the layer was put at the interface by hand. The potentials have no explicit long-range electrostatics. PET-MAD's energies favour large dipoles more than r²SCAN's do, so it probably exaggerates differences between layers. The slab's free faces can set its gap. The melt's height is fixed by an assumed volume for each oxide, which the added thickness mostly repeats.", "note": "This is one small glass. Its step scatters from glass to glass by 0.6 to 1.2 V, depending on the layer, so only the mean of many is a prediction. A state's shares are as the DFT code divides it among the atoms, and another division would give other shares.", "zero_of_the_shifts": "The blank only adds HfO₂ to HfO₂, which should shift nothing, yet its vacuum step lies 0.26 ± 0.05 V from that of the stack with no layer, for an unknown cause. So the zero of these shifts is unsure by about that much, and those from the blank were mostly more negative than the measured ones.", "threshold_shift_of_all_cells_V": {"mean": -0.414, "standard_error": 0.083, "cells": 127, "mean_from_the_stack_with_no_layer": -0.152}, "r2SCAN": {"vacuum_step_hafnia_less_silica_eV": -1.475, "slab_gap_eV": 4.031, "highest_filled_state_shares": {"O": 0.94, "Si": 0.04, "Hf": 0.0, "Mg": 0.02, "La": 0.0}, "lowest_empty_state_shares": {"O": 0.4, "Si": 0.0, "Hf": 0.6, "Mg": 0.0, "La": 0.0}, "threshold_shift_V": -0.026, "largest_force_left_eV_per_angstrom": 0.064, "dopants": {"La": {"effective_coordination_number": 4.7, "oxygen_bond_angstrom": 2.401, "share_of_its_oxygens_on_Si": 0.67, "share_of_its_oxygens_on_Hf": 0.33}, "Mg": {"effective_coordination_number": 3.98, "oxygen_bond_angstrom": 1.996, "share_of_its_oxygens_on_Si": 0.76, "share_of_its_oxygens_on_Hf": 0.33}}, "Si_O_Si_bridges": 39, "oxygens_on_one_Si": 18, "O_O_bonds": 0}, "structure_from_the_learned_potentials": {"cell_angstrom": [10.5, 10.5, 29.0], "elements": "O Si O O O O Si O O O Si O O O Si O O Si O Si O Si O O O Si O Si Si O Si Si O O O O Si O O O O O Si O O O O O Si Si Si Si O O O O O O O O Si O O Si Si Si O O Si O Si O O Hf O Hf Hf Hf Hf O Hf O Hf Hf O O Hf O Hf O Hf O Hf O O Hf O O O Hf O Hf O O O O O O O O O O Hf O O O O O O O O O O O Hf Hf Hf O Hf O O Hf O O O O Hf O Hf O Hf O O O Mg O La Mg Mg O O O Mg Mg Mg O O La O O O", "tags": "01010000100110100100010101110100001000111101111011010101101111101001001111221122122112121211222211111221222112212122211112221221111212111222212111111111111111111", "positions_angstrom": [[2.121, 7.28, 5.487], [6.277, 8.972, 10.178], [10.264, 1.556, 8.222], [1.214, 5.746, 15.593], [2.691, 8.242, 7.976], [8.355, 8.876, 7.042], [4.831, 10.38, 6.371], [0.05, 10.174, 6.261], [5.354, 10.264, 10.574], [6.27, 8.581, 8.609], [0.687, 0.964, 6.998], [2.615, 8.656, 14.851], [1.172, 2.861, 10.414], [10.127, 7.461, 5.858], [2.276, 7.735, 11.474], [0.096, 8.623, 8.274], [5.405, 4.219, 6.637], [5.576, 4.451, 10.222], [1.073, 3.748, 7.827], [0.381, 2.865, 8.981], [3.674, 9.359, 5.792], [8.481, 2.96, 10.622], [3.021, 3.514, 5.964], [8.899, 7.649, 13.059], [0.8, 4.905, 5.503], [3.913, 10.467, 11.262], [7.919, 4.153, 16.455], [2.125, 4.381, 15.836], [0.868, 6.426, 6.071], [5.745, 5.41, 11.535], [1.425, 3.586, 6.251], [3.498, 0.993, 8.593], [4.831, 1.484, 5.896], [4.603, 10.494, 7.963], [4.359, 3.521, 10.581], [6.742, 6.724, 6.88], [9.913, 8.779, 6.812], [4.023, 2.496, 8.195], [3.124, 0.887, 10.145], [0.727, 8.459, 16.782], [7.726, 10.47, 13.037], [9.411, 3.272, 11.97], [6.857, 8.356, 7.123], [3.367, 6.669, 12.052], [1.474, 2.277, 12.834], [9.433, 3.501, 9.421], [1.058, 4.811, 12.294], [1.055, 6.288, 7.689], [1.257, 9.233, 15.447], [0.558, 3.349, 12.002], [1.317, 7.613, 8.579], [10.199, 8.543, 12.861], [0.813, 2.128, 5.848], [7.777, 9.315, 10.596], [2.126, 0.716, 7.741], [1.115, 3.149, 15.617], [7.637, 1.588, 15.899], [6.137, 9.443, 6.127], [7.038, 3.645, 10.295], [1.564, 7.299, 10.116], [5.063, 6.718, 12.114], [8.344, 1.329, 10.774], [2.801, 9.932, 17.856], [5.452, 5.758, 7.25], [8.454, 10.415, 11.598], [3.242, 7.932, 6.459], [4.287, 6.706, 6.643], [5.578, 7.894, 11.156], [4.372, 2.923, 6.652], [5.309, 5.519, 8.857], [6.822, 3.028, 16.1], [9.985, 9.788, 11.825], [4.372, 2.174, 19.309], [8.075, 5.773, 18.004], [2.57, 3.428, 21.492], [4.321, 4.843, 21.978], [4.136, 5.928, 18.039], [9.755, 3.288, 19.38], [4.32, 10.09, 21.991], [6.075, 5.955, 21.698], [6.029, 8.939, 19.383], [9.569, 3.425, 21.496], [0.82, 4.84, 21.978], [2.734, 8.637, 19.351], [5.943, 3.405, 14.829], [2.57, 0.703, 21.695], [9.331, 8.691, 19.372], [4.319, 8.716, 23.463], [0.454, 6.563, 17.311], [7.816, 3.467, 23.451], [4.184, 0.968, 17.562], [4.564, 7.567, 19.108], [9.571, 2.174, 23.08], [2.57, 8.676, 21.508], [4.317, 3.471, 23.449], [0.821, 10.088, 21.991], [7.763, 2.212, 19.338], [7.779, 9.981, 19.897], [0.798, 1.901, 19.636], [0.841, 0.556, 17.962], [6.035, 10.32, 17.868], [7.822, 4.84, 21.981], [0.82, 6.274, 23.509], [5.935, 9.302, 15.043], [4.321, 1.032, 23.508], [6.067, 3.43, 21.494], [6.068, 8.678, 21.508], [0.916, 4.457, 19.893], [9.743, 1.962, 17.655], [0.821, 1.03, 23.51], [0.823, 3.469, 23.449], [9.952, 4.642, 17.794], [2.571, 7.421, 23.087], [4.17, 4.639, 19.794], [7.826, 6.274, 23.511], [9.57, 0.697, 21.7], [6.072, 0.703, 21.697], [4.623, 6.465, 16.234], [9.876, 6.872, 19.002], [3.966, 1.234, 15.632], [0.787, 9.581, 19.628], [9.572, 5.953, 21.693], [9.568, 8.674, 21.506], [4.32, 6.276, 23.507], [6.014, 3.45, 19.34], [7.819, 10.088, 21.993], [6.071, 2.178, 23.078], [10.478, 9.12, 14.379], [2.497, 3.208, 19.35], [7.989, 4.665, 19.805], [8.964, 6.807, 16.492], [2.571, 2.179, 23.077], [4.29, 9.913, 19.944], [2.569, 5.955, 21.693], [5.939, 2.53, 17.413], [2.755, 4.435, 17.383], [7.848, 0.879, 17.882], [7.821, 1.029, 23.513], [9.572, 7.421, 23.087], [0.821, 8.716, 23.463], [6.072, 7.424, 23.089], [2.999, 9.158, 11.419], [7.816, 8.715, 23.465], [9.304, 9.974, 17.788], [4.441, 8.055, 15.08], [2.232, 6.904, 18.397], [8.006, 8.408, 14.957], [2.114, 1.675, 14.687], [1.883, 5.869, 13.593], [6.075, 5.123, 18.136], [7.466, 7.64, 18.761], [1.166, 0.321, 15.855], [9.78, 3.365, 16.27], [3.011, 2.54, 11.451], [5.005, 5.136, 14.773], [5.331, 6.806, 13.693], [3.164, 4.532, 14.604], [5.796, 0.857, 14.096], [2.365, 1.907, 17.769], [3.959, 0.926, 12.534], [1.086, 7.68, 12.582]]}, "structure_after_r2SCAN": {"cell_angstrom": [10.5, 10.5, 29.0], "elements": "O Si O O O O Si O O O Si O O O Si O O Si O Si O Si O O O Si O Si Si O Si Si O O O O Si O O O O O Si O O O O O Si Si Si Si O O O O O O O O Si O O Si Si Si O O Si O Si O O Hf O Hf Hf Hf Hf O Hf O Hf Hf O O Hf O Hf O Hf O Hf O O Hf O O O Hf O Hf O O O O O O O O O O Hf O O O O O O O O O O O Hf Hf Hf O Hf O O Hf O O O O Hf O Hf O Hf O O O Mg O La Mg Mg O O O Mg Mg Mg O O La O O O", "tags": "01010000100110100100010101110100001000111101111011010101101111101001001111221122122112121211222211111221222112212122211112221221111212111222212111111111111111111", "positions_angstrom": [[2.121, 7.28, 5.487], [6.338, 9.103, 10.127], [10.264, 1.556, 8.222], [1.003, 6.386, 15.484], [2.691, 8.242, 7.976], [8.355, 8.876, 7.042], [4.831, 10.38, 6.371], [0.05, 10.174, 6.261], [5.436, 10.418, 10.494], [6.27, 8.581, 8.609], [0.687, 0.964, 6.998], [2.508, 9.444, 14.82], [1.165, 2.933, 10.415], [10.127, 7.461, 5.858], [2.339, 7.925, 11.45], [0.096, 8.623, 8.274], [5.405, 4.219, 6.637], [5.577, 4.562, 10.254], [1.073, 3.748, 7.827], [0.381, 2.865, 8.981], [3.674, 9.359, 5.792], [8.484, 3.096, 10.589], [3.021, 3.514, 5.964], [9.05, 7.859, 12.872], [0.8, 4.905, 5.503], [4.024, 10.62, 11.232], [7.683, 4.904, 16.349], [1.882, 5.025, 15.824], [0.868, 6.426, 6.071], [5.717, 5.561, 11.554], [1.425, 3.586, 6.251], [3.498, 0.993, 8.593], [4.831, 1.484, 5.896], [4.603, 10.494, 7.963], [4.387, 3.605, 10.621], [6.742, 6.724, 6.88], [9.913, 8.779, 6.812], [4.023, 2.496, 8.195], [3.129, 0.966, 10.141], [0.609, 9.129, 16.736], [7.659, 10.6, 12.937], [9.41, 3.39, 11.935], [6.857, 8.356, 7.123], [3.402, 6.838, 12.041], [1.523, 2.64, 12.853], [9.446, 3.563, 9.372], [0.92, 5.093, 12.11], [1.055, 6.288, 7.689], [1.089, 9.888, 15.38], [0.547, 3.577, 11.934], [1.317, 7.613, 8.579], [10.267, 8.873, 12.811], [0.813, 2.128, 5.848], [7.846, 9.451, 10.503], [2.126, 0.716, 7.741], [0.868, 3.801, 15.578], [7.465, 2.31, 15.876], [6.137, 9.443, 6.127], [7.06, 3.818, 10.319], [1.58, 7.427, 10.14], [5.088, 6.912, 12.086], [8.292, 1.482, 10.707], [2.619, 10.717, 17.782], [5.452, 5.758, 7.25], [8.447, 10.582, 11.522], [3.242, 7.932, 6.459], [4.287, 6.706, 6.643], [5.653, 8.048, 11.127], [4.372, 2.923, 6.652], [5.309, 5.519, 8.857], [6.624, 3.738, 16.004], [10.018, 10.083, 11.738], [4.202, 2.978, 19.256], [7.904, 6.57, 17.917], [2.413, 4.238, 21.391], [4.163, 5.653, 21.877], [3.935, 6.7, 17.976], [9.583, 4.072, 19.289], [4.162, 10.9, 21.89], [5.917, 6.765, 21.596], [5.878, 9.737, 19.276], [9.412, 4.235, 21.395], [0.662, 5.65, 21.877], [2.575, 9.426, 19.257], [5.797, 4.005, 14.674], [2.412, 1.513, 21.594], [9.19, 9.448, 19.286], [4.162, 9.526, 23.362], [0.331, 7.252, 17.248], [7.659, 4.277, 23.35], [4.045, 1.739, 17.514], [4.417, 8.408, 18.879], [9.414, 2.984, 22.979], [2.412, 9.487, 21.407], [4.159, 4.281, 23.348], [0.664, 10.898, 21.89], [7.568, 3.011, 19.221], [7.64, 10.79, 19.78], [0.653, 2.687, 19.543], [0.691, 1.31, 17.876], [5.887, 11.118, 17.776], [7.665, 5.65, 21.88], [0.662, 7.085, 23.408], [5.788, 9.8, 14.938], [4.163, 1.842, 23.407], [5.91, 4.24, 21.393], [5.91, 9.488, 21.407], [0.742, 5.251, 19.791], [9.568, 2.722, 17.603], [0.663, 1.84, 23.409], [0.666, 4.279, 23.348], [9.747, 5.382, 17.693], [2.413, 8.232, 22.986], [4.002, 5.451, 19.7], [7.668, 7.084, 23.41], [9.412, 1.507, 21.599], [5.915, 1.513, 21.596], [4.318, 7.06, 16.101], [9.711, 7.629, 18.888], [3.889, 1.877, 15.566], [0.646, 10.369, 19.564], [9.414, 6.763, 21.592], [9.411, 9.484, 21.405], [4.163, 7.086, 23.406], [5.848, 4.255, 19.228], [7.661, 10.898, 21.892], [5.913, 2.988, 22.977], [10.389, 9.553, 14.289], [2.322, 3.971, 19.261], [7.829, 5.453, 19.713], [8.798, 7.523, 16.38], [2.414, 2.989, 22.976], [4.138, 10.708, 19.842], [2.412, 6.765, 21.592], [5.669, 3.37, 17.3], [2.475, 5.206, 17.364], [7.748, 1.603, 17.841], [7.663, 1.839, 23.412], [9.414, 8.231, 22.986], [0.663, 9.526, 23.362], [5.915, 8.234, 22.988], [3.143, 9.293, 11.391], [7.658, 9.525, 23.364], [9.23, 10.743, 17.745], [4.232, 8.66, 14.988], [2.068, 7.662, 18.374], [7.671, 8.535, 14.511], [2.014, 2.316, 14.766], [1.62, 6.149, 13.477], [5.902, 5.961, 18.07], [7.328, 8.437, 18.696], [0.927, 0.979, 15.777], [9.533, 4.09, 16.188], [3.004, 2.634, 11.433], [4.766, 5.653, 14.76], [5.402, 7.192, 13.644], [2.942, 5.023, 14.6], [5.784, 1.355, 14.088], [2.224, 2.679, 17.648], [4.064, 1.115, 12.466], [1.186, 8.015, 12.598]]}, "run_times": ["melt and quench of 2 cells with the learned potential PET-MAD, 64 runs (161 atoms): 1,964 to 5,217 s each on 4 vCPUs (AMD EPYC, Intel Xeon).", "r²SCAN relaxation, 127 runs (161 atoms): 102 to 968 s each on 16 vCPUs (AMD EPYC, Intel Xeon).", "HSE06 single point, 4 runs (161 atoms): 380 to 702 s each on 16 vCPUs (AMD EPYC, Intel Xeon)."]}